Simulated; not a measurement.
{"formula": "La2BiTe", "space_group": "R-3m", "property": "orbital make-up of the electronic states", "method": {"name": "r²SCAN+rVV10, with Löwdin's projections of the states", "program": "our DFT code", "known_error": "In our tests on 61 crystals, our DFT code and VASP agreed within 0.05 eV on a centre and 1 point on a share nine times in ten, but another choice of orbitals often changes a share by 10 to 60% of itself, and typically moves a centre by 0.1 eV, or by 0.3 for an early metal's d and 0.7 for a metal's p."}, "notes": ["Our DFT code projects the states on free atoms' orbitals, made orthogonal by Löwdin's method, and our own script averages over energy, so counts and shares are approximate.", "A shell's centre is the mean energy of the middle 80% of its filled states, over all its element's atoms, and its marks are the means around their 10% and 90% points. Its count includes its share of the bonds, so a formally empty shell has one too.", "Energies are from the Fermi level, and states are counted down to −12 eV, or −17 for La 5d, Bi 6s, Bi 6p, Te 5s and Te 5p. A shell may have gaps between its marks, so its centre is a mean and needn't be a level. Weight in a distant band can pull a mark far out, and the centre too.", "Densities of states are of both spins, and are converged to about 5%, except beside narrow peaks and in dips. Those at the Fermi level are averaged over about 0.1 eV, so beside a steep edge they take in its tail.", "The rest of the states lies in shells that aren't named, such as most elements' outer s, or in no orbital, as between the atoms. Most metals' empty p shells aren't projected on, so their neighbours' counts and shares take in part of that weight.", "The d shell of La is wide enough to take in part of the neighbours' states, so its weight in the filled states and at the Fermi level can be too high.", "The f shell of La is empty in the free atom, so its count is mixed in from other states, and its weight in the filled states and at the Fermi level depends much on the projection.", "These states are calculated without spin–orbit coupling, which would split Bi 6p and Te 5p."], "structure": {"cell": {"a": 4.641, "c": 22.562}, "sites": [["La", "6c", 0, 0, 0.2506], ["Bi", "3a", 0, 0, 0], ["Te", "3b", 0, 0, 0.5]], "relaxed_in": "r²SCAN+rVV10", "starting_structure": "a calculated one from the Alexandria database"}, "values": {"filled_shells": {"La 5d": {"electrons_per_atom": 2.1, "centre_eV": null, "lower_mark_eV": null, "upper_mark_eV": -0.4}, "La 4f": {"electrons_per_atom": 0.2, "centre_eV": -1.92, "lower_mark_eV": -4.0, "upper_mark_eV": -0.1}, "Bi 6s": {"electrons_per_atom": 1.6, "centre_eV": -10.9, "lower_mark_eV": -11.0, "upper_mark_eV": -10.8}, "Bi 6p": {"electrons_per_atom": 3.7, "centre_eV": -2.37, "lower_mark_eV": -3.3, "upper_mark_eV": -1.8}, "Te 5s": {"electrons_per_atom": 1.6, "centre_eV": -12.17, "lower_mark_eV": -12.3, "upper_mark_eV": -11.9}, "Te 5p": {"electrons_per_atom": 4.4, "centre_eV": -3.96, "lower_mark_eV": -4.6, "upper_mark_eV": -2.9}}, "states_at_the_fermi_level_per_eV_per_atom": 0.46, "mean_states_per_eV_per_atom_in_ranges_from_the_fermi_level": {"−1.5 to 0 eV": 0.17, "−0.3 to 0 eV": 0.4, "0 to 0.3 eV": 0.54, "0 to 1.5 eV": 2.52}, "shares_at_the_fermi_level_percent": {"La 5d": 72, "La 4f": 15, "Bi 6p": 5, "Te 5p": 3, "the rest": 5}, "states_at_the_fermi_level_per_eV_per_atom_of_its_element": {"La 5d": 0.66, "La 4f": 0.14, "Bi 6s": 0.002, "Bi 6p": 0.09, "Te 5s": 0.004, "Te 5p": 0.057}}, "ground_state": {"method": "r²SCAN+rVV10", "program": "our DFT code", "energy_above_hull_meV_per_atom": 0, "magnetic_order": "none"}, "notes_on_the_results": {"notes": ["Part of La 5d lies far down, among the s bands, which pull its lower mark down to −8.0 eV, and can pull its centre too, which comes out at −2.78 eV, so neither is given as a value.", "Within 1.5 eV of the Fermi level the density of states, per eV and atom and averaged over about 0.1 eV, is highest (14.02) at the upper end of that range. Within 1.5 eV of the Fermi level it is lowest (0.008) at −1.20 eV."]}, "run_times": {"this_property": ["Our DFT code, r²SCAN+rVV10 single point with density of states (4 atoms, 9×9×9 k-mesh, 17×17×17 k-mesh for the density of states): 19 s on 16 vCPUs (AMD EPYC)."]}}